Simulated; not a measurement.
{"formula": "Y2CoB10", "space_group": "Pbam", "property": "plasma frequency and Fermi velocity", "method": {"name": "r²SCAN", "program": "The DFT code and BoltzTraP2 26.3.1", "known_error": "In our tests on 28 metals, its plasma frequencies missed the measured ones by 13% in the median and were mostly too high, most of all in the magnets Fe and FeSn, at 1.7 and 2.6 times the measured."}, "notes": ["BoltzTraP2 interpolated the bands from 368 irreducible k-points. The sums over the Fermi surface are at 300 K, without spin–orbit coupling. The plasma frequency is Drude's, unscreened. All electrons are taken to have one mean free path λ, which isn't calculated. Correlations that make electrons heavier are left out."], "values": {"plasma_frequency_eV": 3.25, "rms_fermi_velocity_1e5_m_per_s": 4.72, "resistivity_times_mean_free_path_1e-16_ohm_m2": 23.2, "lowest_plasma_frequency_eV": 2.68, "highest_plasma_frequency_eV": 4.03, "resistivity_times_mean_free_path_along_best_axis_1e-16_ohm_m2": 16.4, "resistivity_times_mean_free_path_along_worst_axis_1e-16_ohm_m2": 30.4}, "structure": {"cell": {"a": 5.533, "b": 11.05, "c": 4.138}, "sites": [["Y", "4g", 0.2001, 0.367, 0], ["Co", "2b", 0, 0, 0.5], ["B", "4h", 0.0286, 0.1857, 0.5], ["B", "4h", 0.1284, 0.5399, 0.5], ["B", "4h", 0.1595, 0.6981, 0.5], ["B", "8i", 0.1995, 0.1128, 0.2004]], "relaxed_in": "r²SCAN", "starting_structure": "a calculated one from the Alexandria database"}, "ground_state": {"method": "r²SCAN", "program": "dft", "energy_above_hull_meV_per_atom": 0, "magnetic_order": "none"}, "notes_on_the_results": {"notes": ["The plasma frequency is 4.03 eV along c, 2.87 along b and 2.68 along a, with a root mean square of 3.25. On their own k-mesh, these sums have 0.18 states per eV and atom at the Fermi level.", "The resistivity times λ is 16.4 × 10⁻¹⁶ Ω m² along c, 28.4 along b and 30.4 along a, with a harmonic mean of 23.2."]}, "run_times": {"this_property": ["r²SCAN single point with band energies, 5 runs (26 atoms, 180 k-points): from 13 s (bands at 64 k-points) to 24 s (bands at 320 k-points) on 16 vCPUs (AMD EPYC), summing to 94 s.", "BoltzTraP2, band interpolation and Boltzmann transport, 3 runs (26 atoms, 6 bands): from 3 s (150 irreducible k-points) to 4 s (368 irreducible k-points) on 4 vCPUs (AMD EPYC), summing to 11 s.", "Together these used 26 vCPU-minutes."]}}